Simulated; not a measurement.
{"formula": "Ge3As2P", "space_group": "C2/m", "property": "one free layer's structure and bands, and the energy to peel it off the crystal", "method": {"name": "r²SCAN+rVV10, with HSE06 for the gap that is marked so", "program": "dft", "known_error": "In our tests its exfoliation energies lay within the wide scatter of measurements for three crystals and 35% under the one measurement for a fourth, the gaps of 11 monolayers were on average a fifth narrower than tunnelling spectra give on a substrate (which itself narrows them), and the ionisation energies of three dichalcogenides were within 0.15 eV of the usual values on a substrate, so that with the narrow gaps their affinities came out 0.4 to 0.6 eV too large, while wide-gap BN's ionisation energy was 1.5 eV too small. Those tests were all without HSE06."}, "notes": ["Here k is in the reciprocal vectors of the layer's cell.", "The layer's values leave out spin–orbit coupling.", "The layer was relaxed with about 14 Å of vacuum between its images, keeping its symmetry, and wasn't tested for distortions or unstable vibrations. Its cell is converged to about 0.3% by its stress, with any steps made between relaxations in fixed cells.", "The space group and the ground state are the bulk crystal's, as are the sizes of the errors in the later notes, though their warnings about the method hold for the layer too."], "caution": "Some of these results are doubtful; see the notes after them.", "structure": {"free_layer": {"layer_group_in_its_standard_setting": "c2/m11", "cell": {"a": 3.701, "b": 10.956, "gamma": 99.72}, "columns": ["element", "x", "y", "height_Å"], "atoms": [["Ge", 0.6834, 0.3667, -1.341], ["Ge", 0.3193, 0.6387, -1.113], ["Ge", 0.0545, 0.109, -0.307], ["Ge", 0.9455, 0.891, 0.307], ["Ge", 0.6807, 0.3613, 1.113], ["Ge", 0.3166, 0.6333, 1.341], ["As", 0.5731, 0.1463, -1.852], ["As", 0.8857, 0.7713, -1.797], ["As", 0.1143, 0.2287, 1.797], ["As", 0.4269, 0.8537, 1.852], ["P", 0.2296, 0.4592, -2.412], ["P", 0.7704, 0.5409, 2.412]], "relaxed_in": "r²SCAN+rVV10"}, "bulk_crystal": {"cell": {"a": 15.843, "b": 3.729, "c": 9.525, "beta": 103.19}, "sites": [["Ge", "4i", 0.0681, 0, 0.0917], ["Ge", "4i", 0.2554, 0, 0.709], ["Ge", "4i", 0.3701, 0, 0.5745], ["As", "4i", 0.0331, 0, 0.3331], ["As", "4i", 0.3419, 0, 0.9566], ["P", "4i", 0.339, 0, 0.3226]], "relaxed_in": "r²SCAN+rVV10", "starting_structure": "a calculated one, made by putting other elements into a structure from the Materials Project or the Crystallography Open Database and relaxing it with the learned potential PET-OMat"}}, "values": {"exfoliation_energy_meV_per_Å2": 19.0, "exfoliation_energy_meV_per_atom": 65, "layer_band_gap_eV": 1.89, "layer_gap_is_direct": null, "layer_least_direct_gap_eV": 1.97, "layer_least_direct_gap_at": "a point near k = (0, 0.42)", "layer_band_gap_hse06_eV": 2.31, "layer_ionisation_energy_eV": 5.69, "layer_electron_affinity_eV": 3.79, "layer_magnetic_order": "none", "layer_thickness_between_outermost_nuclei_Å": 4.82, "layer_strain_when_freed_percent": {"least": -1.0, "greatest": -0.8}, "layer_spacing_in_the_crystal_Å": 6.73, "shortest_contact_between_layers_Å": 3.5}, "ground_state": {"method": "r²SCAN+rVV10", "program": "dft", "energy_above_hull_meV_per_atom": 1, "magnetic_order": "none"}, "notes_on_the_results": {"notes": ["The layer's gap comes out indirect, with its valence top at a point near k = (0.07, 0.36) and its conduction bottom at a point near k = (0.41, −0.21), but by under 0.1 eV, too little for the method to settle.", "In HSE06, by the DFT code, at the same positions and without spin–orbit coupling, the layer's gap is 2.31 eV, direct or nearly so. The crystal's gap in HSE06 is 0.99 eV.", "The shortest contact between the crystal's layers is As–P, which may be partly a chemical bond, unlike those in the van der Waals crystals of our tests.", "The remaining notes are on the crystal's structure and ground state.", "At its size, the gap in r²SCAN+rVV10 is typically 20 to 40% too narrow, by our tests, and can be under half the real one."]}, "run_times": {"this_property": ["r²SCAN+rVV10 single point, 11 runs (12 atoms, 162 k-points): 9 to 16 s each on 16 vCPUs (AMD EPYC), summing to 2.1 min.", "r²SCAN+rVV10 single point, 2 runs (12 atoms, cell with vacuum): 14 s (18 k-points) and 18 s (27 k-points) on 4 vCPUs (AMD EPYC).", "r²SCAN+rVV10 relaxation in a fixed cell, 4 runs (12 atoms, 27 k-points, cell with vacuum): from 13 s (4 steps) to 17 s (5 steps) on 16 vCPUs (AMD EPYC), summing to 61 s.", "r²SCAN+rVV10 single point with band energies, 5 runs (12 atoms, 18 k-points, cell with vacuum): from 11 s (bands at 22 k-points) to 16 s (bands at 48 k-points) on 16 vCPUs (AMD EPYC), summing to 67 s.", "HSE06 single point with band energies (12 atoms, 12 k-points, bands at 5 k-points): 34 s on 32 vCPUs (AMD EPYC).", "HSE06 single point with band energies (12 atoms, 60 k-points, bands at 3 k-points): 41 s on 16 vCPUs (AMD EPYC).", "Together these used 99 vCPU-minutes."]}}